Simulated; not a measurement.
{"formula": "Y2HfIr4Si3", "space_group": "P-4m2", "property": "plasma frequency and Fermi velocity", "method": {"name": "r²SCAN", "program": "The DFT code and BoltzTraP2 26.3.1", "known_error": "In our tests on 28 metals, its plasma frequencies missed the measured ones by 13% in the median and were mostly too high, most of all in the magnets Fe and FeSn, at 1.7 and 2.6 times the measured."}, "notes": ["BoltzTraP2 interpolated the bands from 126 irreducible k-points. The sums over the Fermi surface are at 300 K, without spin–orbit coupling. The plasma frequency is Drude's, unscreened. All electrons are taken to have one mean free path λ, which isn't calculated. Correlations that make electrons heavier are left out."], "structure": {"cell": {"a": 4.07, "c": 10.625}, "sites": [["Y", "2g", 0, 0.5, 0.2679], ["Hf", "1a", 0, 0, 0], ["Ir", "1c", 0.5, 0.5, 0.5], ["Ir", "1d", 0, 0, 0.5], ["Ir", "2g", 0, 0.5, 0.8476], ["Si", "1b", 0.5, 0.5, 0], ["Si", "2g", 0, 0.5, 0.6226]], "relaxed_in": "r²SCAN", "starting_structure": "a calculated one from the Alexandria database"}, "values": {"plasma_frequency_eV": 3.18, "rms_fermi_velocity_1e5_m_per_s": 4.36, "resistivity_times_mean_free_path_1e-16_ohm_m2": 21.9, "lowest_plasma_frequency_eV": 2.56, "highest_plasma_frequency_eV": 3.45, "resistivity_times_mean_free_path_along_best_axis_1e-16_ohm_m2": 18.4, "resistivity_times_mean_free_path_along_worst_axis_1e-16_ohm_m2": 34.9}, "ground_state": {"method": "r²SCAN", "program": "dft", "energy_above_hull_meV_per_atom": 22, "magnetic_order": "none"}, "notes_on_the_results": {"notes": ["The plasma frequency is 3.45 eV in the ab plane and 2.56 along c, with a root mean square of 3.18. On their own k-mesh, these sums have 0.36 states per eV and atom at the Fermi level.", "The resistivity times λ is 18.4 × 10⁻¹⁶ Ω m² in the ab plane and 34.9 along c, with a harmonic mean of 21.9."]}, "run_times": {"this_property": ["r²SCAN single point with band energies (10 atoms, 256 k-points, bands at 50 k-points): 22 s on 4 vCPUs (AMD EPYC).", "r²SCAN single point with band energies, 2 runs (10 atoms, 256 k-points): 9 s (bands at 126 k-points) and 24 s (bands at 320 k-points) on 16 vCPUs (AMD EPYC).", "BoltzTraP2, band interpolation and Boltzmann transport, 2 runs (10 atoms, 6 bands): 3 s (50 irreducible k-points) and 3 s (126 irreducible k-points) on 4 vCPUs (AMD EPYC).", "Together these used 11 vCPU-minutes."]}}